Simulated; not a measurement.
{"formula": "SrAl2Si2O8", "space_group": "P-3c1", "property": "band gap under pressure", "method": {"name": "r²SCAN, from cells of slightly less and more volume with the shape and atoms relaxed, at 0 K", "program": "dft", "known_error": "In our tests of r²SCAN on nine mostly stiff crystals without moments, the gap's dE/d ln V was on average 1.0 eV from the measured one and its dE/dP 7 meV per GPa, though a soft crystal's error per GPa can be many times that."}, "notes": ["The remaining notes are on the crystal's structure and ground state.", "The gap in r²SCAN is typically 20 to 30% too narrow, by our tests."], "structure": {"cell": {"a": 5.195, "c": 15.22}, "sites": [["Sr", "2b", 0, 0, 0], ["Al", "4d", "1/3", "2/3", 0.1446], ["Si", "4d", "1/3", "2/3", 0.3606], ["O", "4d", "1/3", "2/3", 0.2565], ["O", "12g", 0.0124, 0.41, 0.3993]], "relaxed_in": "r²SCAN", "starting_structure": "a calculated one from the Materials Project"}, "values": {"gap_slope_with_pressure_meV_per_GPa": 41.8, "gap_slope_with_log_volume_eV": -3.98, "least_direct_gap_slope_with_log_volume_eV": -3.98, "hydrostatic_bulk_modulus_GPa": 95.2}, "measured": ["Measured on SrAl2Si2O8 (monoclinic feldspar, C2/c): bulk modulus 84 GPa (single crystal, single-crystal XRD in diamond-anvil cell)."], "ground_state": {"method": "r²SCAN", "program": "dft", "energy_above_hull_meV_per_atom": 8, "band_gap_eV": 5.43, "magnetic_order": "none"}, "notes_on_the_results": {"notes": ["With 2% less and more volume (steps of 0.02 in ln V), and the shape and atoms relaxed, the pressure changes by +2.02 and −1.79 GPa, which is a bulk modulus of 95.2 GPa. Each 1% of volume changes a by 0.27% and c by 0.45%.", "The r²SCAN gap changes by +79 meV when squeezed and by −80 meV when stretched, so dE/d ln V is −3.98 eV and dE/dP is 41.8 meV per GPa.", "The gap stays direct, so the least direct gap has nearly the same slope.", "The remaining notes are on the crystal's structure and ground state.", "The crystal lies 8 meV per atom above another structure of this formula, one from OQMD in space group P2_1/c."]}, "run_times": {"this_property": ["r²SCAN relaxation in a fixed cell, 5 runs (26 atoms, 144 k-points): from 7 s (1 step) to 16 s (5 steps) on 16 vCPUs (AMD EPYC), summing to 61 s.", "r²SCAN single point with band energies, 3 runs (26 atoms, 36 k-points, bands at 14 k-points): 13 to 14 s each on 4 vCPUs (AMD EPYC), summing to 41 s.", "Together these used 19 vCPU-minutes."]}}